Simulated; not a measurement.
{"material": "amorphous SiO₂/largely crystalline HfO₂ with an oxide layer of 75% Al and 25% Sc", "family": "dipole layers between amorphous silica and largely crystalline hafnia", "design": {"dopant": "Sc", "codopant": "Al", "share": 75}, "added_cations_1e14_per_cm2": {"Al": 5.44, "Sc": 1.81}, "method": "Learned potentials made this structure. NEP89 quenched the two films, and PET-MAD relaxed them, and then, with every mass set to 25 u, melted the middle of the stack at 5000 K, held it at 3200 K for 4.5 ps, cooled it to 1400 K in 9 ps and then to 100 K, and relaxed it. r²SCAN at 500 eV (PAW, Γ point, dipole correction) then relaxed it for up to 12 steps, towards 0.12 eV/Å. Atoms tagged 0 stayed where the potentials put them, and those tagged 2 moved as one body. The undoped stacks' and crystalline oxides' values were calculated beforehand in the DFT code, with the same PAW files. A threshold shift is the vacuum step of a blank, which is the same stack with a layer of HfO₂, less this stack's.", "check_against_measurements": "This method missed its check: for six elements, differences between mean shifts were 0.32 V off, where 0.25 was allowed and predicting no change gives 0.44. That supports a large change's direction, and not its size. The other quantities are unchecked. Measured with Al alone, in other stacks: +40 mV for each 10¹⁴/cm² (Suarez-Segovia et al., IEEE Electron Device Letters), and +0.12 V for 0.56 nm of its oxide (Zheng et al., IEEE Transactions on Electron Devices, 2022). Measured with Sc alone, in other stacks: −0.05 V for a whole film of its oxide, with fixed charge taken out (Adachi et al., ECS Transactions 11(4), 157, 2007).", "limits": "There is no silicon channel, gate metal or fixed charge, and the layer was put at the interface by hand. The potentials have no explicit long-range electrostatics. PET-MAD's energies favour large dipoles more than r²SCAN's do, so it probably exaggerates differences between layers. The slab's free faces can set its gap. The melt's height is fixed by an assumed volume for each oxide, which the added thickness mostly repeats.", "note": "This is one small glass. Its step scatters from glass to glass by 0.6 to 1.2 V, depending on the layer, so only the mean of many is a prediction. A state's shares are as the DFT code divides it among the atoms, and another division would give other shares.", "zero_of_the_shifts": "The blank only adds HfO₂ to HfO₂, which should shift nothing, yet its vacuum step lies 0.26 ± 0.05 V from that of the stack with no layer, for an unknown cause. So the zero of these shifts is unsure by about that much, and those from the blank were mostly more negative than the measured ones.", "threshold_shift_of_all_cells_V": {"mean": 0.098, "standard_error": 0.076, "cells": 128, "mean_from_the_stack_with_no_layer": 0.363}, "r2SCAN": {"vacuum_step_hafnia_less_silica_eV": -0.777, "slab_gap_eV": 4.048, "highest_filled_state_shares": {"O": 0.94, "Si": 0.0, "Hf": 0.04, "Sc": 0.0, "Al": 0.02}, "lowest_empty_state_shares": {"O": 0.19, "Si": 0.02, "Hf": 0.01, "Sc": 0.78, "Al": 0.0}, "threshold_shift_V": -1.064, "largest_force_left_eV_per_angstrom": 0.707, "dopants": {"Al": {"effective_coordination_number": 4.33, "oxygen_bond_angstrom": 1.825, "share_of_its_oxygens_on_Si": 0.33, "share_of_its_oxygens_on_Hf": 0.71}, "Sc": {"effective_coordination_number": 3.94, "oxygen_bond_angstrom": 2.047, "share_of_its_oxygens_on_Si": 0.88, "share_of_its_oxygens_on_Hf": 0.38}}, "Si_O_Si_bridges": 38, "oxygens_on_one_Si": 20, "O_O_bonds": 0}, "structure_from_the_learned_potentials": {"cell_angstrom": [10.5, 10.5, 29.0], "elements": "O Si O Si O O Si Si O Si O Si O O O O Si O O O O Si Si O O O Si O O O O O Si O O O O Si O O O O Si O O Si Si Si O O O Si O O Si O O O O O O Si Si O O O O O Si Si Si Si O Hf O O Hf O O O Hf Hf O O O Hf O Hf O Hf O O Hf O O O O Hf O O O O O Hf Hf O O Hf Hf O O Hf Hf O Hf O O Hf O O O O O O O O Hf O Hf O Hf O O O O O O Hf O O O Hf Hf Hf O O O O O Sc O O Al Al Al O Sc Al O Al O O Al O", "tags": "00111000011111000101011110011001010101110110101111110011011000000000001111222222211212111121222212111111212122222222212111122221112212121111211111111111111111111111", "positions_angstrom": [[10.264, 2.8, 5.643], [2.263, 7.018, 7.187], [2.226, 3.106, 18.13], [9.182, 10.018, 11.033], [4.042, 5.985, 10.794], [3.798, 2.827, 8.432], [10.419, 5.594, 7.683], [8.931, 3.667, 6.152], [3.517, 6.931, 6.184], [4.705, 7.282, 13.701], [6.293, 2.008, 9.908], [3.045, 3.065, 9.813], [7.495, 8.454, 16.912], [4.403, 8.563, 12.709], [2.628, 7.058, 8.768], [5.298, 7.05, 8.008], [6.586, 6.3, 8.6], [7.89, 3.427, 15.267], [7.691, 7.498, 8.665], [8.99, 6.213, 10.732], [1.378, 5.684, 7.004], [0.945, 8.769, 15.048], [3.047, 0.394, 14.678], [9.21, 2.9, 10.273], [7.768, 0.141, 10.48], [4.754, 1.205, 6.491], [3.985, 2.627, 6.828], [0.05, 0.424, 10.851], [2.195, 1.715, 10.146], [5.816, 10.239, 8.461], [1.142, 0.468, 6.273], [8.632, 4.301, 12.973], [9.658, 3.0, 8.713], [0.464, 2.442, 19.725], [2.437, 2.69, 6.279], [3.533, 0.392, 13.13], [10.167, 6.987, 8.459], [5.182, 4.797, 10.931], [2.177, 4.459, 9.703], [9.476, 8.715, 10.186], [7.506, 3.908, 5.365], [2.56, 9.774, 10.954], [6.21, 0.413, 9.901], [3.308, 9.922, 7.583], [0.198, 4.241, 16.28], [5.055, 7.336, 6.421], [1.496, 0.203, 10.111], [9.051, 7.328, 9.575], [6.279, 5.491, 9.942], [10.38, 2.553, 14.237], [9.093, 9.757, 12.603], [3.886, 3.401, 15.163], [1.452, 8.335, 6.679], [1.031, 9.946, 8.68], [2.588, 6.033, 10.082], [5.136, 10.383, 10.997], [5.306, 8.948, 6.197], [1.46, 6.38, 11.217], [6.306, 4.141, 11.923], [5.923, 6.235, 5.555], [10.247, 4.506, 8.865], [1.723, 9.815, 7.258], [6.281, 4.722, 6.127], [6.855, 5.044, 7.616], [4.933, 3.802, 6.198], [8.547, 2.899, 7.534], [9.44, 5.187, 6.461], [0.447, 2.175, 8.128], [0.943, 2.064, 6.558], [4.836, 10.209, 7.156], [3.907, 9.869, 11.926], [8.822, 3.041, 14.011], [9.019, 5.35, 17.967], [0.899, 9.308, 18.291], [0.576, 6.414, 23.571], [0.57, 8.856, 23.633], [9.325, 2.468, 23.21], [2.321, 6.463, 21.613], [4.071, 6.413, 23.57], [2.322, 1.216, 21.629], [2.321, 7.709, 23.202], [9.692, 0.429, 14.042], [5.954, 5.618, 17.975], [9.322, 9.188, 21.82], [2.248, 0.332, 17.933], [5.824, 2.468, 23.21], [3.763, 9.976, 15.78], [3.992, 4.211, 18.307], [6.044, 6.536, 13.13], [0.306, 3.94, 18.188], [5.819, 6.467, 21.612], [4.101, 2.698, 19.718], [0.574, 5.051, 22.094], [2.322, 3.934, 21.813], [7.573, 8.856, 23.635], [0.573, 3.613, 23.629], [6.43, 2.954, 18.482], [9.322, 7.712, 23.203], [3.201, 1.915, 15.109], [2.714, 8.421, 18.892], [4.053, 0.136, 19.866], [5.249, 8.031, 18.025], [5.019, 7.543, 15.274], [9.062, 6.528, 19.544], [4.072, 10.303, 22.111], [9.535, 10.174, 17.869], [9.325, 6.464, 21.616], [6.66, 4.87, 13.925], [7.574, 10.304, 22.113], [5.824, 3.939, 21.815], [7.574, 1.171, 23.588], [2.323, 2.466, 23.211], [0.572, 10.303, 22.111], [9.326, 3.934, 21.811], [7.576, 5.05, 22.092], [0.576, 1.169, 23.587], [4.07, 8.854, 23.631], [9.4, 1.172, 19.389], [4.074, 1.168, 23.586], [9.07, 2.724, 18.111], [4.202, 5.63, 19.951], [2.505, 5.56, 17.955], [0.579, 10.471, 19.986], [5.824, 9.192, 21.823], [7.576, 3.613, 23.625], [5.823, 1.22, 21.629], [5.822, 7.71, 23.202], [5.833, 0.012, 18.018], [5.752, 1.416, 19.515], [7.353, 7.721, 19.544], [4.072, 5.05, 22.094], [2.321, 9.189, 21.82], [7.487, 5.252, 20.085], [9.323, 1.215, 21.63], [0.243, 7.657, 19.216], [7.571, 6.416, 23.566], [1.238, 7.816, 13.841], [2.334, 1.598, 19.514], [0.494, 5.257, 19.903], [8.304, 1.792, 13.072], [4.072, 3.611, 23.627], [7.498, 4.177, 17.267], [3.976, 9.631, 17.746], [2.166, 6.62, 19.501], [2.6, 4.304, 14.961], [8.398, 0.561, 15.44], [0.686, 5.037, 13.261], [4.64, 3.572, 16.587], [3.461, 6.311, 13.453], [10.134, 4.895, 11.464], [9.838, 9.067, 15.159], [7.563, 0.259, 19.908], [8.663, 9.636, 16.381], [6.744, 8.997, 18.451], [0.93, 4.046, 14.752], [1.398, 10.378, 14.615], [7.502, 2.615, 11.303], [6.074, 7.033, 16.601], [4.21, 3.465, 10.848], [1.82, 6.406, 13.022], [6.993, 5.697, 15.775], [5.091, 3.727, 14.144], [6.012, 6.287, 19.694], [1.42, 8.465, 16.531]]}, "structure_after_r2SCAN": {"cell_angstrom": [10.5, 10.5, 29.0], "elements": "O Si O Si O O Si Si O Si O Si O O O O Si O O O O Si Si O O O Si O O O O O Si O O O O Si O O O O Si O O Si Si Si O O O Si O O Si O O O O O O Si Si O O O O O Si Si Si Si O Hf O O Hf O O O Hf Hf O O O Hf O Hf O Hf O O Hf O O O O Hf O O O O O Hf Hf O O Hf Hf O O Hf Hf O Hf O O Hf O O O O O O O O Hf O Hf O Hf O O O O O O Hf O O O Hf Hf Hf O O O O O Sc O O Al Al Al O Sc Al O Al O O Al O", "tags": "00111000011111000101011110011001010101110110101111110011011000000000001111222222211212111121222212111111212122222222212111122221112212121111211111111111111111111111", "positions_angstrom": [[10.264, 2.8, 5.643], [2.263, 7.018, 7.187], [1.56, 3.252, 17.68], [9.145, 10.021, 11.001], [3.969, 6.025, 10.825], [3.798, 2.827, 8.432], [10.419, 5.594, 7.683], [8.931, 3.667, 6.152], [3.517, 6.931, 6.184], [4.425, 7.402, 13.662], [6.278, 2.008, 9.911], [3.007, 3.087, 9.792], [6.846, 8.59, 16.81], [4.145, 8.67, 12.678], [2.628, 7.058, 8.768], [5.298, 7.05, 8.008], [6.586, 6.3, 8.6], [7.582, 3.544, 15.073], [7.691, 7.498, 8.665], [8.951, 6.175, 10.694], [1.378, 5.684, 7.004], [0.765, 8.877, 14.947], [2.732, 0.613, 14.452], [9.189, 2.917, 10.263], [7.72, 0.067, 10.429], [4.754, 1.205, 6.491], [3.985, 2.627, 6.828], [-0.029, 0.471, 10.781], [2.138, 1.755, 10.129], [5.816, 10.239, 8.461], [1.142, 0.468, 6.273], [8.629, 4.48, 12.928], [9.658, 3.0, 8.713], [-0.274, 2.714, 19.313], [2.437, 2.69, 6.279], [3.346, 0.577, 12.959], [10.167, 6.987, 8.459], [5.095, 4.839, 10.914], [2.145, 4.485, 9.693], [9.49, 8.684, 10.228], [7.506, 3.908, 5.365], [2.478, 9.796, 10.875], [6.18, 0.412, 9.902], [3.308, 9.922, 7.583], [-0.322, 4.675, 15.834], [5.055, 7.336, 6.421], [1.43, 0.251, 10.078], [9.05, 7.318, 9.574], [6.212, 5.485, 9.921], [10.232, 2.574, 14.309], [9.046, 9.808, 12.581], [3.759, 3.464, 15.171], [1.452, 8.335, 6.679], [1.031, 9.946, 8.68], [2.528, 6.061, 10.086], [5.074, 10.417, 10.983], [5.306, 8.948, 6.197], [1.349, 6.436, 11.153], [6.212, 4.213, 11.932], [5.923, 6.235, 5.555], [10.247, 4.506, 8.865], [1.723, 9.815, 7.258], [6.281, 4.722, 6.127], [6.855, 5.044, 7.616], [4.933, 3.802, 6.198], [8.547, 2.899, 7.534], [9.44, 5.187, 6.461], [0.447, 2.175, 8.128], [0.943, 2.064, 6.558], [4.836, 10.209, 7.156], [3.787, 9.975, 11.858], [8.751, 3.246, 13.999], [8.335, 5.435, 17.695], [0.141, 9.593, 17.941], [-0.237, 6.661, 23.204], [-0.242, 9.102, 23.266], [8.513, 2.715, 22.843], [1.509, 6.71, 21.245], [3.258, 6.66, 23.202], [1.51, 1.462, 21.261], [1.509, 7.956, 22.834], [9.412, 0.544, 14.017], [5.12, 5.792, 17.661], [8.509, 9.435, 21.452], [1.55, 0.55, 17.579], [5.012, 2.714, 22.843], [3.443, 10.315, 15.607], [3.215, 4.531, 17.84], [5.791, 6.688, 13.128], [-0.249, 4.256, 17.761], [5.006, 6.714, 21.244], [3.475, 2.967, 19.203], [-0.238, 5.297, 21.727], [1.51, 4.18, 21.446], [6.761, 9.103, 23.267], [-0.24, 3.859, 23.262], [6.519, 2.805, 18.638], [8.51, 7.958, 22.836], [2.767, 2.213, 14.75], [1.875, 8.707, 18.783], [3.269, 0.382, 19.537], [4.589, 8.228, 18.205], [4.591, 7.751, 15.226], [8.306, 6.723, 19.216], [3.26, 10.549, 21.743], [8.741, 10.463, 17.628], [8.513, 6.71, 21.248], [6.487, 5.014, 13.854], [6.761, 10.55, 21.746], [5.012, 4.185, 21.448], [6.761, 1.417, 23.22], [1.511, 2.712, 22.844], [-0.24, 10.549, 21.744], [8.514, 4.18, 21.444], [6.764, 5.297, 21.725], [-0.236, 1.415, 23.22], [3.258, 9.101, 23.264], [8.559, 1.567, 18.991], [3.261, 1.415, 23.219], [8.655, 2.892, 17.428], [3.322, 5.851, 19.544], [1.55, 5.729, 17.644], [-0.182, 10.723, 19.599], [5.011, 9.439, 21.456], [6.764, 3.86, 23.258], [5.011, 1.466, 21.261], [5.009, 7.957, 22.834], [5.099, 0.205, 17.711], [5.024, 1.61, 19.174], [6.748, 7.967, 19.331], [3.26, 5.296, 21.727], [1.509, 9.435, 21.452], [6.648, 5.512, 19.702], [8.511, 1.461, 21.262], [-0.567, 7.856, 18.62], [6.758, 6.662, 23.198], [0.82, 7.894, 13.706], [1.607, 1.83, 19.138], [-0.28, 5.516, 19.588], [8.248, 1.988, 12.996], [3.26, 3.858, 23.26], [6.982, 4.136, 17.076], [3.233, 9.724, 17.544], [1.34, 6.867, 19.182], [2.534, 4.492, 15.438], [7.844, 0.467, 15.075], [0.804, 4.907, 13.162], [4.523, 3.397, 16.616], [3.202, 6.406, 13.446], [10.111, 4.849, 11.404], [9.692, 9.273, 15.414], [6.749, 0.232, 19.572], [8.052, 9.705, 16.198], [6.1, 9.331, 18.407], [0.908, 4.087, 14.776], [1.133, 10.465, 14.38], [7.435, 2.733, 11.267], [5.626, 7.135, 16.473], [4.165, 3.487, 10.832], [1.589, 6.511, 12.968], [6.588, 5.815, 15.684], [4.851, 3.925, 14.107], [5.186, 6.67, 19.317], [1.457, 8.667, 16.369]]}, "run_times": ["melt and quench of 2 cells with the learned potential PET-MAD, 64 runs (164 atoms): 2,439 to 7,395 s each on 4 vCPUs (AMD EPYC, Intel Xeon).", "r²SCAN relaxation, 128 runs (164 atoms): 96 to 941 s each on 16 vCPUs (AMD EPYC, Intel Xeon).", "HSE06 single point, 4 runs (164 atoms): 360 to 808 s each on 16 vCPUs (AMD EPYC, Intel Xeon)."]}